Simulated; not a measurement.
{"formula": "Ca4Bi2O9", "space_group": "P-3c1", "property": "band gap under pressure", "method": {"name": "r²SCAN, from cells of slightly less and more volume with the shape and atoms relaxed, at 0 K", "program": "dft", "known_error": "In our tests of r²SCAN on nine mostly stiff crystals without moments, the gap's dE/d ln V was on average 1.0 eV from the measured one and its dE/dP 7 meV per GPa, though a soft crystal's error per GPa can be many times that."}, "notes": ["The slopes leave out spin–orbit coupling, which can change them.", "The remaining notes are on the crystal's structure and ground state.", "The gap in r²SCAN is typically 20 to 30% too narrow, by our tests."], "values": {"gap_slope_with_pressure_meV_per_GPa": 35.8, "gap_slope_with_log_volume_eV": -3.9, "least_direct_gap_slope_with_log_volume_eV": -3.52, "hydrostatic_bulk_modulus_GPa": 109}, "structure": {"cell": {"a": 5.753, "c": 15.122}, "sites": [["Ca", "4d", "1/3", "2/3", 0.0227], ["Ca", "4d", "1/3", "2/3", 0.3075], ["Bi", "4c", 0, 0, 0.1451], ["O", "6f", 0.2689, 0, 0.25], ["O", "12g", 0.0387, 0.3432, 0.9125]], "relaxed_in": "r²SCAN", "starting_structure": "a calculated one from the Alexandria database"}, "ground_state": {"method": "r²SCAN", "program": "dft", "energy_above_hull_meV_per_atom": 7, "band_gap_eV": 2.09, "band_gap_with_spin_orbit_eV": 2.12, "magnetic_order": "none"}, "notes_on_the_results": {"notes": ["With 2% less and more volume (steps of 0.02 in ln V), and the shape and atoms relaxed, the pressure changes by +2.27 and −2.08 GPa, which is a bulk modulus of 109 GPa. Each 1% of volume changes a by 0.26% and c by 0.47%.", "The r²SCAN gap changes by +78 meV when squeezed and by −78 meV when stretched, so dE/d ln V is −3.90 eV and dE/dP is 35.8 meV per GPa.", "The least direct gap changes by +71 meV when squeezed and by −70 meV when stretched, so its dE/d ln V is −3.52 eV and its dE/dP is 32.3 meV per GPa.", "The remaining notes are on the crystal's structure and ground state.", "The crystal lies 7 meV per atom above another structure of this formula, one built by analogy with a form of Ca₄Nb₂O₉, in space group P2_1/c."]}, "run_times": {"this_property": ["r²SCAN relaxation in a fixed cell, 5 runs (30 atoms, 144 k-points): from 9 s (1 step) to 26 s (5 steps) on 16 vCPUs (AMD EPYC), summing to 96 s.", "r²SCAN single point with band energies, 3 runs (30 atoms, 36 k-points, bands at 20 k-points): 8 to 10 s each on 16 vCPUs (AMD EPYC), summing to 27 s.", "Together these used 33 vCPU-minutes."]}}